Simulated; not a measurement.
{"formula": "CaIr(BO3)2", "space_group": "R-3", "property": "lattice thermal conductivity", "of": {"temperature_K": 300}, "method": {"name": "the phonons' Boltzmann equation with three-phonon, four-phonon and isotope scattering but none by spins, and wave-like tunnelling between branches, on forces from r²SCAN", "program": "The DFT code, phono3py 4.13 and FourPhonon 1.3, with our own scripts for the force constants", "known_error": "In our test of r²SCAN near 300 K on 44 crystals that are bonded in three dimensions, it lay typically 13% above single crystals' measured values and 50% above polycrystals', and one in ten was off by a factor of 2. None of those was a metal or a magnet, or held hydrogen."}, "notes": ["The conductivity is a mean over directions, for the perfect lattice as it is at 0 K, whether or not that survives to this temperature.", "The force constants were fitted to the forces in 70 randomly displaced supercells, with Born charges found by perturbation theory with PBEsol+U, on the crystal as relaxed in that, with a U of 2.5 eV on Ir.", "The strongest bonds set the cubic forces' share, which says little of a loosely held atom.", "The carriers' medians are weighted by the heat that each mode carries, and that of the free path needn't be the product of the other two. These medians follow whichever modes still carry the heat, so more scattering can raise them.", "The carriers' speed along a direction is only its part that way, and the figures that name no direction are of the mean.", "Branches are counted from the lowest at each wavevector.", "The phonons' mesh has 1,089 wavevectors, and a listed mode's share of the heat is that of all its equivalent wavevectors together. The modes nearest Γ also stand for the longer waves that the mesh misses, so their shares, and those of the lowest frequencies, depend on the mesh.", "Tunnelling between branches is in the conductivity, and is left out of the shares of the heat and of the medians.", "The crystal is taken as perfectly ordered, and any mixing of its elements on one kind of site, as in a solid solution, would usually lower the conductivity, and greatly if their masses differ widely.", "The heat capacity and the diffusivity too are the vibrations' alone.", "Wavevectors q are in the reciprocal axes of the conventional cell.", "The values leave out spin–orbit coupling.", "The remaining notes are on the crystal's structure and ground state.", "With spin–orbit coupling a gap in r²SCAN is usually too narrow, so it needn't be nearer the real one than the gap without.", "The magnetic orders were compared without spin–orbit coupling, which is strong on Ir, and can change which is lowest.", "r²SCAN can choose the wrong magnetic order, or give one to a crystal that really has none."], "caution": "The crystal's structure or ground state is in some doubt; see the notes after the results.", "values": {"conductivity_W_per_m_K": 12, "conductivity_by_axis_W_per_m_K": {"a": 15, "b": 15, "c": 6.4}, "isotopically_pure_conductivity_W_per_m_K": 12, "conductivity_in_100_nm_grains_W_per_m_K": 7.3, "conductivity_by_axis_within_one_100_nm_grain_W_per_m_K": {"a": 9.3, "b": 9.3, "c": 3.4}, "frequency_below_which_heat_is_carried_in_100_nm_grains_cm-1": {"50%": 98, "90%": 224}, "percent_of_heat_by_the_lowest_three_branches_in_100_nm_grains": 81, "lattice_thermal_diffusivity_mm2_per_s": 4.8, "isochoric_heat_capacity_MJ_per_m3_K": 2.46, "heat_carriers": {"median_free_path_nm": 47, "median_speed_km_per_s": 3.3, "median_lifetime_ps": 12, "percent_of_heat_capacity_that_carries_half_the_heat": 1.4}, "heat_carriers_along_the_best_direction": {"median_speed_km_per_s": 2.7, "median_lifetime_ps": 11, "percent_of_heat_capacity_that_carries_half_the_heat": 1.0}, "heat_carriers_along_the_worst_direction": {"median_speed_km_per_s": 2.2, "median_lifetime_ps": 22, "percent_of_heat_capacity_that_carries_half_the_heat": 0.36}, "frequency_below_which_heat_is_carried_cm-1": {"50%": 77, "90%": 180}, "percent_of_heat_by_frequency_cm-1": {"0 to 25": 3, "25 to 50": 20, "50 to 75": 25, "75 to 100": 18, "100 to 125": 12, "125 to 150": 8, "150 to 175": 3, "175 to 200": 2, "200 to 225": 2, "225 to 250": 1, "over 250": 5}, "percent_of_heat_by_branch": {"1": 23, "2": 32, "3": 32, "4": 2, "5": 2, "6": 1, "7 to 30": 7}, "modes_that_carry_the_most_heat": [{"branch": 3, "at": "q = (1/11, 0, 0)", "equivalent_wavevectors": 6, "frequency_cm-1": 51, "speed_km_per_s": 7.0, "lifetime_ps": 34, "percent_of_heat": 5.3}, {"branch": 2, "at": "q = (1/11, 0, 0)", "equivalent_wavevectors": 6, "frequency_cm-1": 30, "speed_km_per_s": 4.4, "lifetime_ps": 59, "percent_of_heat": 3.8}, {"branch": 3, "at": "q = (0, 0, 1/3)", "equivalent_wavevectors": 2, "frequency_cm-1": 36, "speed_km_per_s": 5.0, "lifetime_ps": 110, "percent_of_heat": 3.2}, {"branch": 1, "at": "q = (0, 1/11, 1/3)", "equivalent_wavevectors": 6, "frequency_cm-1": 32, "speed_km_per_s": 3.5, "lifetime_ps": 77, "percent_of_heat": 2.8}, {"branch": 2, "at": "q = (1/11, 0, 1/3)", "equivalent_wavevectors": 6, "frequency_cm-1": 30, "speed_km_per_s": 3.1, "lifetime_ps": 85, "percent_of_heat": 2.3}, {"branch": 1, "at": "q = (1/11, 0, 0)", "equivalent_wavevectors": 6, "frequency_cm-1": 22, "speed_km_per_s": 3.4, "lifetime_ps": 60, "percent_of_heat": 2.3}, {"branch": 1, "at": "q = (1/11, 0, 1/3)", "equivalent_wavevectors": 6, "frequency_cm-1": 27, "speed_km_per_s": 3.2, "lifetime_ps": 75, "percent_of_heat": 2.2}, {"branch": 3, "at": "q = (0, 1/11, 1/3)", "equivalent_wavevectors": 6, "frequency_cm-1": 58, "speed_km_per_s": 5.8, "lifetime_ps": 20, "percent_of_heat": 1.9}], "heat_capacity_weighted_anharmonic_linewidth_percent_of_frequency": 1.2, "cubic_forces_at_classical_thermal_displacements_percent_of_harmonic": 14, "four_phonon_percent_of_heat_carrying_phonons_scattering": 4, "tunnelling_percent_of_conductivity": 2}, "structure": {"cell": {"a": 4.81, "c": 15.864}, "sites": [["Ca", "3a", 0, 0, 0], ["Ir", "3b", 0, 0, 0.5], ["B", "6c", 0, 0, 0.2363], ["O", "18f", 0.0273, 0.2987, 0.2397]], "relaxed_in": "r²SCAN", "starting_structure": "a calculated one from the Open Quantum Materials Database"}, "ground_state": {"method": "r²SCAN", "program": "dft", "energy_above_hull_meV_per_atom": 91, "magnetic_order": "antiferromagnetic"}, "notes_on_the_results": {"notes": ["The forces are those of the antiferromagnetic state that was calculated, at 0 K. Its spins then have less symmetry than the crystal, so the fit averages the force constants over their domains, and misses the harmonic forces by 3.2%. Heat that the spins carry is left out, and so is their scattering of phonons. That scattering would lower the lattice's part, above all where the spins are disordered. In our test at 300 K, MnF₂, MnO and MnTe, and NiO and Fe₂O₃ with a U, came out at 0.7 to 1.4 times their measured conductivities, but Cr₂O₃ at 3.4 times.", "The conductivity would be 4% higher without four-phonon scattering, and unchanged in the relaxation-time approximation.", "Our own correction for the longest sound waves, which phono3py's mesh samples poorly, gives 12% of the conductivity.", "The grains' walls are taken to scatter every phonon. The conductivity in grains includes 0.23 W/(m K) of tunnelling, which was calculated again with the walls' scattering added to the modes' widths. The values by axis within one grain include tunnelling.", "By the fitted force constants, the lowest optical mode at Γ is 178 cm⁻¹, with 63% of its kinetic energy on Ca and 29% on O; and the lowest mode of the waves that double the cell, at q = (0, 0, 3/2), is 74 cm⁻¹, moving the atoms mostly perpendicular to c, with 65% of its kinetic energy on Ir and 29% on O. A mode can be low because its atoms are heavy, so these shares needn't show which atom is held most loosely.", "A separate calculation of its harmonic spectrum, by frozen waves, found no imaginary mode at its own wavevectors.", "The remaining notes are on the crystal's structure and ground state.", "Without a U, the gap in r²SCAN of a compound with moments on an open d shell can be several times too narrow.", "Spin–orbit coupling takes the ground state's largest spin moment from 0.48 to 0.29 μB."]}, "run_times": {"this_property": ["Drawing of randomly displaced supercells: 2 s on 4 vCPUs (AMD EPYC).", "r²SCAN single point, 74 runs (spin-polarised): from 48 s (60 atoms, 3×3×3 k-mesh) to 5.0 min (100 atoms, 3×3×3 k-mesh) on 16 vCPUs, summing to 2.6 h.", "PBEsol+U single point, 4 runs (20 atoms, spin-polarised): from 11 s (24 k-points, light settings) to 25 s (40 k-points) on 4 vCPUs (Intel Xeon), summing to 71 s.", "PBEsol+U single point (20 atoms, 192 k-points, spin-polarised): 12 s on 16 vCPUs (AMD EPYC).", "PBEsol+U search for the lowest filling of the orbitals, 2 runs (20 atoms, 18 k-points, spin-polarised, light settings): 8 to 21 s each on 4 vCPUs (Intel Xeon).", "PBEsol+U relaxation (20 atoms, 90 k-points, spin-polarised, 6 steps): 15 s on 16 vCPUs (AMD EPYC).", "PBEsol+U single point with band energies, 3 runs (20 atoms, 192 k-points, spin-polarised): from 11 s (bands at 15 k-points) to 56 s (bands at 346 k-points) on 16 vCPUs, summing to 89 s.", "PBEsol+U DFPT permittivity and Born charges with their ground state (20 atoms, 120 k-points, further k-points of its own for the field's response, spin-polarised): 96 s on 16 vCPUs (Intel Xeon).", "phono3py and FourPhonon, phonon Boltzmann transport with three-phonon scattering and randomly sampled four-phonon processes, after a fit of force constants to given forces (10 atoms, 1,089 three-phonon q-points): 3.9 min on 16 vCPUs (AMD EPYC).", "Together these used 43 vCPU-hours."]}}